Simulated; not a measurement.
{"property": "XPS core-level shifts at a defect", "host": "zinc-blende InP", "formula": "InP", "space_group": "F-43m", "defect": "P on a site of In next to P on a site of In", "symbol": "P_In–P_In(-2)", "charge": -2, "series": ["Core-level shifts of the host's atoms around native defects in zinc-blende InP"], "method": "Every value is calculated by DFT, and not measured, in the plane-wave PAW program VASP 6.6.1. The cell has 216 sites, on a lattice from r²SCAN in our DFT code, with one mean-value k-point, a cutoff of 320 eV and the PAW files In and P_GW. The In that gets a hole has In_d instead, whose d shell is in the valence, both with the hole and without, but not in the relaxation or the table of atoms. The start is the lowest state of this charge in an earlier search of many sites, shapes and spins, in r²SCAN and HSE06. Its relaxation is in the meta-GGA r²SCAN, as a closed shell. That state's bonds, charges and core levels are used to choose at most three atoms, within 5.5 Å of the defect. On that structure, r²SCAN, the screened hybrid HSE06 and the GGA PBEsol give each one's binding energy as the difference of two total energies (ΔSCF), without and with a whole core hole. Its electron leaves the cell, the valence electrons relax, and the atoms and the other core electrons are held. The hole has no spin, and there is no spin–orbit coupling. Such an energy holds a constant of the PAW file, so only its shift is given, from a reference in the same supercell. Our own code aligns each cell with the perfect one by its far atoms' core levels, and takes out the potential of a charged defect's images, as Kumagai and Oba's point charges (Phys. Rev. B 89, 195205) in the crystal's calculated static permittivity. Bader charges are from critic2, with the smooth valence density summed in the whole density's basins, so they can differ from all-electron ones. The warm-ups start from neutral atoms' density, which in a charged cell draws a harmless warning from VASP's mixer (BRMIX).", "definitions": "A positive shift is to a higher binding energy. It's that between two peaks of one sample, with one Fermi level, in the limit of few defects. A defect that moves the Fermi level also moves all the peaks together, which isn't counted. A charged defect's own potential is counted, with no screening by free carriers or by a nearby defect of the other sign. The initial-state part is from the Kohn–Sham core level in the ground state, and the screening part is the rest, which is negative where the electrons screen the hole better than at the reference. The final state is the one that an SCF with a closed shell reached, and there are no satellites, widths or intensities. Few atoms lie beside a dilute defect, so a shift doesn't show that its peak could be seen. A small v is a vacancy.", "lab_check": "This method missed its lab check, whose mark was a mean miss of 25%. On 36 shifts of a host's atom with one or two known bonds changed, r²SCAN's mean miss was 0.63 eV, or 56% of the measured shifts' mean size (59% in HSE06 and 52% in PBEsol). Of the 34 that were measured at 0.3 eV or more, it gave 33 the right sign and 1 almost no shift, but it gave the smaller shift of Si–H in silicon the wrong sign. All are lines of O, C, Si, Ge or As, so no metal's line was checked, and none was measured at a lone defect in a bulk crystal. They are of the same bond at a surface, at an interface or in a film, where its strain, screening and charge differ. Our shift was too large in 13 of the 14 where our defect was charged (mostly O–H), and too small in 15 of the 22 where it was neutral. On 6 shifts between two forms of a guest, mostly in heavily doped or implanted samples, r²SCAN's mean miss was 2.55 eV (89%), with every sign right. Most of that miss is from two shifts in SiO₂ between forms of opposite charge, which it made about 2.5 times too large.", "known_error": "In our tests in r²SCAN, a cell about twice as large moved 35 shifts at 16 charged defects by a mean 0.02 eV (1.5% of their mean size) and at most 0.08, and 12 shifts at 6 neutral ones by a mean 0.04 eV (6%) and at most 0.15, at a deep defect in silicon. A cutoff of 600 eV with harder PAW files for the light elements moved 20 shifts by a mean 0.01 eV (0.7%). Like atoms' core levels in the perfect cells differ by up to 0.04 eV, and mostly by under 0.01, so a shift of under 0.1 eV means little. Searching 61 defects again, with three times the random moves, found a lower state at 7 of their 183 stable charges (4%).", "notes": ["With one k-point, atoms that should be alike beside a deep defect in silicon can differ in their places and shifts, and the most shifted of them is the one given. This host's narrow gap probably gives it the same error.", "In our tests on a few gas molecules, the frozen core of this PAW file for P made P 2p shifts about 8% larger than all-electron ΔSCF's in PySCF."], "lines": [{"line": "P 2p", "atom": "P2", "which": "part of the defect itself, on no site of P's own or sharing one", "neighbours_in_r²SCAN": "3 P at 2.16 to 2.23 Å", "Bader_charge_in_r²SCAN_e": -0.08, "against": "the line of P in the perfect crystal", "shift_eV": {"r²SCAN": 0.93, "HSE06": 0.89, "PBEsol": 0.77}, "agreement_between_methods": "The three methods agree on the sign. They span 0.16 eV, or 19% of their mean size.", "parts_in_r²SCAN_eV": {"initial_state": 0.67, "screening": 0.26}, "alignment_and_images_included_in_r²SCAN_eV": -0.35, "reference_sites_in_r²SCAN": [{"neighbours": "4 In at 2.56 Å", "Bader_charge_e": -0.82}]}, {"line": "P 2p", "atom": "P6", "which": "of the P at and around the defect, the one with the largest initial-state shift, which is on or near a site of its own, 2.2 Å from the nearest part of the defect", "neighbours_in_r²SCAN": "3 In at 2.52 to 2.53 Å", "Bader_charge_in_r²SCAN_e": -0.68, "against": "the line of P in the perfect crystal", "shift_eV": {"r²SCAN": -0.98, "HSE06": -1.01, "PBEsol": -0.89}, "agreement_between_methods": "The three methods agree on the sign. They span 0.12 eV, or 12% of their mean size.", "parts_in_r²SCAN_eV": {"initial_state": -0.95, "screening": -0.03}, "alignment_and_images_included_in_r²SCAN_eV": -0.33, "reference_sites_in_r²SCAN": [{"neighbours": "4 In at 2.56 Å", "Bader_charge_e": -0.82}]}, {"line": "In 3d", "atom": "In20", "which": "of the In at and around the defect, the one with the largest initial-state shift, which is on or near a site of its own, 4.1 Å from the nearest part of the defect", "neighbours_in_r²SCAN": "4 P at 2.51 to 2.60 Å", "Bader_charge_in_r²SCAN_e": 0.78, "against": "the line of In in the perfect crystal", "shift_eV": {"r²SCAN": -0.62, "HSE06": -0.63, "PBEsol": -0.58}, "agreement_between_methods": "The three methods agree on the sign. They span 0.05 eV, or 8% of their mean size.", "parts_in_r²SCAN_eV": {"initial_state": -0.58, "screening": -0.04}, "alignment_and_images_included_in_r²SCAN_eV": -0.34, "reference_sites_in_r²SCAN": [{"neighbours": "4 P at 2.56 Å", "Bader_charge_e": 0.82}]}], "structure_in_r²SCAN": {"shape": "One P lies between the sites, with 3 P at 2.16 to 2.21 Å. One P lies between the sites, with 3 P at 2.16 to 2.23 Å. A 4-fold site of In is empty, 4.54 Å from the P and 5.01 Å from the P. A 4-fold site of In is empty, 1.26 Å from the P and 1.22 Å from the P. The two empty sites are 4.18 Å apart. Those two atoms are 2.16 Å apart.", "largest_force_eV_per_Å": 0.02, "triplet_above_the_closed_shell_at_this_structure_and_k_point_eV": 1.51, "nearest_and_most_shifted_atoms": {"columns": "atom, x, y and z (Å from the defect's middle), Bader charge (e), and initial-state shift (eV; In 3d and P 2p) from its own site in the perfect crystal, or for one of the defect's own atoms from its reference. The initial-state shifts of In are rough here, with the d shell frozen, which has moved them by up to 0.6 eV, or more than their size", "rows": ["P1 1.029 0.380 1.037 -0.12 +0.43", "P2 -0.983 1.153 1.045 -0.08 +0.67", "P3 -1.271 -1.024 -3.773 -0.65 -0.90", "P4 1.366 -0.571 -0.880 -0.41 -0.43", "P5 -1.312 -3.499 -1.284 -0.65 -0.93", "P6 1.254 -3.502 -3.777 -0.68 -0.95", "P7 1.867 2.231 1.919 -0.59 +0.00", "P8 -1.873 -0.733 1.802 -0.57 +0.01", "P9 -1.620 1.996 -0.923 -0.59 +0.16", "In10 3.152 0.690 3.516 +0.82 -0.37", "In11 2.927 -2.201 0.337 +0.82 -0.50", "In12 -3.164 0.711 3.474 +0.82 -0.36", "In13 -3.055 3.671 0.413 +0.82 -0.28", "In14 -0.029 3.489 3.230 +0.85 -0.01", "In15 -0.007 -2.026 3.162 +0.85 -0.06", "P16 4.461 -0.810 1.915 -0.83 -0.37", "In17 -2.862 -2.180 -5.372 +0.79 -0.59", "In18 2.823 -5.111 -2.631 +0.79 -0.60", "In19 -2.875 -5.108 -2.453 +0.79 -0.61", "In20 -3.028 -2.434 0.207 +0.78 -0.61"]}, "primitive_cell_Å": ["2.9534 -2.9534 0.0000", "-2.9534 0.0000 -2.9533", "2.9534 2.9534 0.0000"], "supercell_matrix": [[-3, -6, -3], [-3, 0, 3], [-3, 0, -3]], "nearest_image_Å": 17.7}, "run_times": ["r²SCAN relaxation in VASP, with core levels and a triplet's single point (216 atoms): 1,216 s on 16 vCPUs (Intel Xeon).", "r²SCAN relaxation of the perfect cell in VASP, with core levels (216 atoms): 286 s on 16 vCPUs (Intel Xeon).", "r²SCAN single point in VASP, and its Bader charges in critic2, 2 runs (216 atoms): 409 to 446 s each on 16 vCPUs (AMD EPYC).", "r²SCAN single points without a core hole and with each, in VASP, from a semilocal warm-up, 4 runs (216 atoms): 763 to 1,850 s each on 16 vCPUs (AMD EPYC, Intel Xeon).", "HSE06 single point without a core hole, in VASP, from a semilocal warm-up, 4 runs (216 atoms): 1,498 to 2,700 s each on 16 vCPUs (AMD EPYC).", "HSE06 single point with a core hole, in VASP, from a semilocal warm-up, 5 runs (216 atoms): 1,838 to 2,738 s each on 16 vCPUs (AMD EPYC, Intel Xeon).", "PBEsol single points without a core hole and with each, in VASP, from a semilocal warm-up, 4 runs (216 atoms): 291 to 674 s each on 16 vCPUs (AMD EPYC, Intel Xeon).", "PBEsol single point without a core hole, in VASP, from a semilocal warm-up (216 atoms): 126 s on 16 vCPUs (Intel Xeon)."]}